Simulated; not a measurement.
{"formula": "C18H14N8", "space_group": "P-1", "property": "effective masses", "method": {"name": "r²SCAN+rVV10 without spin–orbit coupling or phonons, as the bare bands' conductivity masses, averaged over each edge's carriers at 300 K", "program": "The DFT code and BoltzTraP2 26.3.1"}, "notes": ["A carrier's mass is the harmonic mean over directions.", "The distance to the next band is the least at one k-point, among the states within 0.1 eV of the edge.", "A density-of-states mass gives the effective density of states at 300 K, and can lie under the conductivity mass where a band isn't parabolic.", "Values are capped at 50 mₑ. A heavier mass is only rough, and the interpolation's noise can make it far too light.", "Coordinates of k are in the reciprocal axes of the conventional cell.", "The remaining notes are on the crystal's structure and ground state.", "In a crystal of molecules, the gap in r²SCAN+rVV10 was typically 35 to 45% narrower than by G₀W₀ in our tests."], "structure": {"cell": {"a": 6.291, "b": 6.72, "c": 9.668, "alpha": 78.58, "beta": 76.79, "gamma": 80.24}, "sites": [["C", "2i", 0.0088, 0.0233, 0.1939], ["C", "2i", 0.1557, 0.433, 0.832], ["C", "2i", 0.1902, 0.5654, 0.7031], ["C", "2i", 0.2221, 0.932, 0.1592], ["C", "2i", 0.257, 0.7933, 0.2841], ["C", "2i", 0.286, 0.0272, 0.5839], ["C", "2i", 0.301, 0.4752, 0.9102], ["C", "2i", 0.3639, 0.1828, 0.4757], ["C", "2i", 0.4251, 0.8428, 0.6062], ["H", "2i", 0.0909, 0.866, 0.8697], ["H", "2i", 0.0389, 0.3241, 0.865], ["H", "2i", 0.1148, 0.5965, 0.6099], ["H", "2i", 0.261, 0.3275, 0.457], ["H", "2i", 0.3343, 0.9589, 0.057], ["H", "2i", 0.327, 0.4055, 1.0169], ["H", "2i", 0.4047, 0.6932, 0.3027], ["N", "2i", 0.0789, 0.7963, 0.3885], ["N", "2i", 0.0728, 0.0607, 0.6674], ["N", "2i", 0.3499, 0.6749, 0.7089], ["N", "2i", 0.4192, 0.6229, 0.8358]], "relaxed_in": "r²SCAN+rVV10", "starting_structure": "a measured one from the Crystallography Open Database"}, "values": {"electron_mass_mₑ": 4.7, "electron_masses_by_direction_mₑ": {"at 5° from a": 1.8, "at 5° from b": 13, "at 2° from the normal to the ab plane": "over 50"}, "electron_density_of_states_mass_mₑ": 6.0, "effective_density_of_conduction_states_at_300_K_per_cm3": 3.6e+20, "conduction_bottom_at": "zone-boundary point k = (0, 0.5, 0)", "distance_to_the_next_conduction_band_eV": 0.22, "hole_mass_mₑ": 16, "hole_masses_by_direction_mₑ": {"at 24° from the normal to the bc plane": 8.3, "at 29° from the normal to the ac plane": 22, "at 10° from [111]": 40}, "hole_density_of_states_mass_mₑ": 13, "effective_density_of_valence_states_at_300_K_per_cm3": 1.2e+21, "valence_top_at": "zone-boundary point k = (0, 0.5, 0)", "distance_to_the_next_valence_band_eV": 0.42}, "ground_state": {"method": "r²SCAN+rVV10", "program": "dft", "energy_above_hull_meV_per_atom": 291, "magnetic_order": "none"}, "notes_on_the_results": {"notes": ["Electrons, whose edge lies at the zone-boundary point k = (0, 0.5, 0): 1.78 mₑ at 5° from a, 12.8 at 5° from b and 230 at 2° from the normal to the ab plane, with a harmonic mean of 4.66. Their density-of-states mass, with all bands and valleys, is 5.96 mₑ. At the edge's own wavevector, the next band lies 0.29 eV higher. Among the states within 0.1 eV of the edge, that vertical distance falls to about 0.22 eV.", "The remaining notes are on the crystal's structure and ground state.", "Its volume ends 7% smaller than in the measured structure from which it began. The calculation leaves out thermal and zero-point expansion."], "on_the_method": {"known_error": "We have no test on crystals of molecules or on bands as narrow as its electrons' and holes', whose masses depend strongly on the functional, and whose real carriers often hop as small polarons."}}, "run_times": {"this_property": ["r²SCAN+rVV10 single point with band energies, 5 runs (40 atoms, 32 k-points): from 13 s (bands at 76 k-points) to 31 s (bands at 320 k-points) on 16 vCPUs (AMD EPYC), summing to 99 s.", "BoltzTraP2, band interpolation and Boltzmann transport (40 atoms, 4 bands, 493 irreducible k-points): 5 s on 4 vCPUs (AMD EPYC).", "Together these used 27 vCPU-minutes."]}}